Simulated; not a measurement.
{"formula": "K2LiMnCl6", "space_group": "P-3m1", "property": "magnetic ground state among collinear orders", "method": {"name": "r²SCAN+U+rVV10 (U = 1.7 eV on Mn)", "program": "dft", "known_error": "On oxides and halides with a U in our tests, it told rightly whether a magnet has a net moment or is an antiferromagnet in 158 of 184, missed measured ordered moments by 0.3 μB on average, and gave an order to 10 of 11 that really have none. Its competing phases and elements may have used any of our builds. Put on one zero, their energies agreed within 0.13 meV per atom in nine of ten, but about one magnetic run in fifty ended in another state."}, "notes": ["The moments are spins alone, and a site's is that within a sphere whose radius is about 0.4 of its atom's shortest bond.", "The polarisation is averaged over about 0.1 eV."], "caution": "Some of these results are doubtful; see the notes after them.", "values": {"magnetic_order": "ferromagnetic", "kind_of_order_is_decided_in_this_method": false, "net_moment_μB_per_formula_unit": 4.0, "magnetisation_T": 0.2, "site_moments_μB": {"Mn": 3.94, "Cl": -0.03}, "spin_polarisation_at_fermi_level_percent": 100, "whole_band_gap_of_the_insulating_spin_eV": 4.1, "list_of_orders": [{"order": "parallel spins", "energy_meV_per_magnetic_atom": 0}, {"order": "spins opposed in all of the Mn–Mn pairs at 5.95 Å and none at 6.77 Å", "energy_meV_per_magnetic_atom": 0.0}, {"order": "spins opposed in none of the Mn–Mn pairs at 5.95 Å and 1/3 at 6.77 Å", "energy_meV_per_magnetic_atom": 34}, {"order": "spins opposed in none of the Mn–Mn pairs at 5.95 Å and 2/3 at 6.77 Å", "energy_meV_per_magnetic_atom": 74}]}, "structure": {"cell": {"a": 6.769, "c": 5.953}, "sites": [["K", "2d", "1/3", "2/3", 0.2749], ["Li", "1a", 0, 0, 0], ["Mn", "1b", 0, 0, 0.5], ["Cl", "6i", 0.1654, 0.8346, 0.7369]], "relaxed_in": "r²SCAN+U+rVV10 (U = 1.7 eV on Mn)", "starting_structure": "a calculated one, made by putting other elements into a structure from the Materials Project or the Crystallography Open Database and relaxing it with the learned potential PET-OMat"}, "ground_state": {"method": "r²SCAN+U+rVV10", "program": "dft", "energy_above_hull_meV_per_atom": 27}, "notes_on_the_results": {"notes": ["By their coarse meshes of k-points, the list's energies can be several meV off.", "The magnetic order is undecided, since the lowest states are too close to rank with confidence. One of them has opposed spins and no net moment, and the values are for another.", "No state is clearly lower than this one, of those found from seven collinear starts. The list's distances and energies, per Mn, are from rougher runs with fewer k-points, on the structure relaxed from parallel spins. With the full k-points, and relaxed only where that promised a gain, the best other state lies 0.1 meV per Mn lower. That is so slight that parallel spins are shown by convention. The list leaves out further states, from +74 up.", "The Mn ions lie on a symmetry axis and, by a rough count from the net moment, may have their d level partly filled. Uniform strains that split it led to no clearly lower state, but no run started from a Jahn–Teller distortion that alternates from ion to ion. So r²SCAN+U+rVV10 could have missed a gap that needs such a distortion, or an order of the orbitals or charges.", "The electrons with a U may settle in several states, and this is the lowest that a search found in this cell.", "It is a half-metal, with its gap in the minority spin.", "The crystal comes out as a metal with its U, which suits insulators: a U favours moments, and an order of charges or orbitals that would open a gap can be missed."]}}